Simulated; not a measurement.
{"formula": "Zr10MoBi5", "space_group": "I422", "property": "plasma frequency and Fermi velocity", "method": {"name": "r²SCAN", "program": "The DFT code and BoltzTraP2 26.3.1", "known_error": "In our tests on 28 metals, its plasma frequencies missed the measured ones by 13% in the median and were mostly too high, most of all in the magnets Fe and FeSn, at 1.7 and 2.6 times the measured."}, "notes": ["BoltzTraP2 interpolated the bands from 383 irreducible k-points. The sums over the Fermi surface are at 300 K, without spin–orbit coupling. The plasma frequency is Drude's, unscreened. All electrons are taken to have one mean free path λ, which isn't calculated. Correlations that make electrons heavier are left out."], "structure": {"cell": {"a": 11.382, "c": 5.703}, "sites": [["Zr", "4c", 0, 0.5, 0], ["Zr", "16k", 0.0758, 0.2155, 0.7616], ["Mo", "2a", 0, 0, 0], ["Bi", "2b", 0, 0, 0.5], ["Bi", "8j", 0.3361, 0.8361, 0.25]], "relaxed_in": "r²SCAN", "starting_structure": "a calculated one, made by putting other elements into a structure from the Materials Project or the Crystallography Open Database and relaxing it with the learned potential PET-OMat"}, "values": {"plasma_frequency_eV": 2.2, "rms_fermi_velocity_1e5_m_per_s": 2.25, "resistivity_times_mean_free_path_1e-16_ohm_m2": 25.5, "lowest_plasma_frequency_eV": 1.48, "highest_plasma_frequency_eV": 3.19, "resistivity_times_mean_free_path_along_best_axis_1e-16_ohm_m2": 12.9, "resistivity_times_mean_free_path_along_worst_axis_1e-16_ohm_m2": 49.7}, "ground_state": {"method": "r²SCAN", "program": "dft", "energy_above_hull_meV_per_atom": 18, "magnetic_order": "none"}, "notes_on_the_results": {"notes": ["The plasma frequency is 1.48 eV in the ab plane and 3.19 along c, with a root mean square of 2.20. On their own k-mesh, these sums have 0.85 states per eV and atom at the Fermi level.", "The resistivity times λ is 49.7 × 10⁻¹⁶ Ω m² in the ab plane and 12.9 along c, with a harmonic mean of 25.5."]}, "run_times": {"this_property": ["r²SCAN single point with band energies, 7 runs (16 atoms, 160 k-points): from 18 s (bands at 31 k-points) to 1.7 min (bands at 320 k-points) on 16 vCPUs (AMD EPYC), summing to 7.2 min.", "BoltzTraP2, band interpolation and Boltzmann transport, 4 runs (16 atoms, 10 bands): from 3 s (31 irreducible k-points) to 5 s (383 irreducible k-points) on 4 vCPUs (AMD EPYC), summing to 15 s.", "Together these used 1.9 vCPU-hours."]}}